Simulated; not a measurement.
{"formula": "La4AsS2", "space_group": "Cmcm", "property": "Bader charges", "method": {"name": "r²SCAN+rVV10, with Bader's analysis of the density", "program": "our DFT code", "known_error": "In our tests on over 100 crystals, our DFT code's and VASP's mean charges of an element differed by 0.01 e in the median, and by about 0.3 e at most, in perchlorates, where our DFT code's match a calculation with all the electrons."}, "notes": ["Sites are numbered by element in the order of the structure's list, and are given only where an element's atoms differ by 0.05 e or more.", "A Bader charge is not an oxidation state: in a salt it's usually smaller, and in an alloy it also counts how the atoms share the space.", "Our own script averages the atoms' charges, and gives any maximum of the density on a bond between two like atoms of a non-metal or metalloid to those atoms.", "Electrons between the atoms, as in an electride, count as an atom's unless the density has a maximum there.", "The remaining notes are on the crystal's structure and ground state.", "r²SCAN+rVV10 can give a metal moments that are too large, or that the real one lacks, and can choose the wrong order."], "caution": "The crystal's structure or ground state is in some doubt; see the notes after the results.", "values": {"mean_charges_e": {"La": 1.28, "As": -1.87, "S": -1.63}, "charges_of_unlike_sites_e": {"La1": 1.37, "La2": 1.27, "La3": 1.24}, "mean_basin_volumes_Å3": {"La": 26.3, "As": 36.0, "S": 27.5}}, "structure": {"cell": {"a": 4.152, "b": 13.719, "c": 13.781}, "sites": [["La", "4a", 0, 0, 0], ["La", "4c", 0, 0.446, 0.25], ["La", "8f", 0, 0.2747, 0.6236], ["As", "4c", 0, 0.1045, 0.25], ["S", "8f", 0, 0.363, 0.0617]], "relaxed_in": "r²SCAN+rVV10", "starting_structure": "a calculated one from the Alexandria database"}, "ground_state": {"method": "r²SCAN+rVV10", "program": "our DFT code", "energy_above_hull_meV_per_atom": 90, "magnetic_order": "ferromagnetic", "kind_of_order_is_decided_in_this_method": false}, "notes_on_the_results": {"notes": ["The remaining notes are on the crystal's structure and ground state.", "The magnetic order is undecided, since a rougher run with opposed spins, which are slight within the atomic spheres, ended near or below parallel spins and wasn't followed up."]}, "run_times": {"this_property": ["Our DFT code, r²SCAN+rVV10 single point with Bader charges (14 atoms, 240 k-points, spin-polarised): 73 s on 16 vCPUs (Intel Xeon)."]}}